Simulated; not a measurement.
{"formula": "C10H10N2S6Zn", "space_group": "C2/c", "property": "doping limits", "method": {"name": "r²SCAN+rVV10 supercells of the charged native defects, at one k-point, corrected for their size, and set against HSE06's band edges", "program": "VASP 6.6.1, with our DFT code for the band edges and the permittivity, and pydefect 0.10.1 for the correction", "known_error": "Where two crystals' limits differed by 0.75 eV or more, the one with the lower value had reached the higher measured carrier density in 26 of 26 p-type pairs, mostly against three oxides, and 36 of 47 n-type ones, and in wide gaps the limits can be too hopeful by 0.7 eV or more."}, "notes": ["A limit is the Fermi level at which the first of these native defects costs nothing, and says nothing of whether a dopant dissolves or is shallow.", "The remaining notes are on the crystal's structure and ground state.", "In a crystal of molecules, the gap in r²SCAN+rVV10 was typically 35 to 45% narrower than by G₀W₀ in our tests."], "caution": "Some of these results are doubtful; see the notes after them.", "structure": {"cell": {"a": 13.258, "b": 8.854, "c": 14.413, "beta": 112.42}, "sites": [["N", "8f", 0.0204, 0.0766, 0.3672], ["H", "8f", 0.0563, 0.3547, 0.5836], ["H", "8f", 0.1248, 0.3258, 0.0598], ["H", "8f", 0.1416, 0.1428, 0.1941], ["H", "8f", 0.1827, 0.0216, 0.4393], ["H", "8f", 0.2128, 0.1973, 0.5829], ["Zn", "4e", 0, 0.9321, 0.25], ["C", "8f", 0.0464, 0.2776, 0.5223], ["C", "8f", 0.0541, 0.2614, 0.0563], ["C", "8f", 0.064, 0.1592, 0.132], ["C", "8f", 0.1175, 0.0922, 0.4432], ["C", "8f", 0.1335, 0.1907, 0.5221], ["S", "8f", 0.0841, 0.4581, 0.2666], ["S", "8f", 0.1554, 0.3719, 0.8667], ["S", "8f", 0.1632, 0.1862, 0.784]], "relaxed_in": "r²SCAN+rVV10", "starting_structure": "a measured one from the Crystallography Open Database"}, "values": {"host_band_gap_eV": 3.3, "p_type_limit_above_valence_band_eV": null, "n_type_limit_below_conduction_band_eV": 0.7, "growth_for_these_limits": "the one that needs the least gas"}, "ground_state": {"method": "r²SCAN+rVV10", "program": "our DFT code", "energy_above_hull_meV_per_atom": 187, "magnetic_order": "none"}, "notes_on_the_results": {"notes": ["The limits are from vacancies of N, H, Zn, C and S; the vacancies of whole C₅NH₅ and S₆ groups; interstitial N, H, Zn, C and S; the antisites N on H, N on Zn, N on C, N on S, H on N, H on Zn, H on C, H on S, Zn on N, Zn on H, Zn on C, Zn on S, C on N, C on H, C on Zn, C on S, S on N, S on H, S on Zn and S on C. Of the sites of H and C, only three each were calculated. Net charges are in brackets, with any spin. The elements' usual charges are no guide here, so each is taken with its electrons paired at growing charges of both signs, up to one that is too great for it, and beyond 4 only as far as its ions' full charges lead. Unpaired electrons are tried where one of those states has a level for them. A listed state needn't be the defect's stable one anywhere in the gap, and at a high charge may include carriers that the host traps beside it. A defect that rebuilds its bonds in a way that wasn't calculated may cost less, which would make a limit too hopeful. No group was calculated as an interstitial. The supercell has 116 atoms, and its images lie 8.9 Å apart. There, at one mean-value k-point, away from Γ, VASP relaxed 501 defect structures with PBEsol, and then, with r²SCAN+rVV10, each defect's best at each charge that it held. A relaxation stops, often at its first step in the second functional, once it is predicted to gain under 4 meV more in the first or 8 meV in the second, and that gain is counted. One that runs out of steps may have up to 50 meV left. The size correction (after Kumagai and Oba) uses a static permittivity of 3.4 to 4.1 by axis.", "Aligned by the mean electrostatic potential, HSE06's valence-band top lies 0.44 eV below r²SCAN+rVV10's, and its conduction-band bottom 0.39 eV above r²SCAN+rVV10's, whose gap is 2.47 eV with the supercell's settings. The chemical potentials are bounded by the crystal's competing phases, calculated in our DFT code with r²SCAN+rVV10 at 0 K, and by H₂ and N₂ at 1000 K and 1 bar, with free energies from CODATA and the NIST-JANAF tables. Any lower form of its own formula is ignored. These energies put the crystal 187 meV per atom above its competing phases of other formulas, so it is taken as level with them, which narrows the chemical potentials' range or fixes them. No growth is in equilibrium with so unstable a crystal. Its own atoms' chemical potentials are on average 0.19 eV higher than those that are used, and one element's may be many times that, which could shift a limit either way.", "p-type limit: not settled, since the atoms didn't settle around H on Zn (+) and one form of H on S (+), which might pin first. The structures that did settle put it at 0.35 eV or more, counted from the valence-band top into the gap. With the Fermi level at that value, interstitial H (+) costs nothing. This is with chemical potentials, counted from the elements at 0 K, of −0.96 eV for N, −0.32 eV for H, −1.95 eV for Zn, 0.00 eV for C and 0.00 eV for S, in equilibrium with elemental C, elemental S, solid CH₄ from the Materials Project, solid ZnS from the Materials Project and solid (NH₄)₂S₅ from the Materials Project. By these energies the crystal can't form from H₂ and N₂ at 1000 K and 1 bar (−0.71 eV for H and −1.03 eV for N), so the growth that needs the least of those gases is taken, whether or not it is the best. For p-type doping it is usually the worst.", "In that growth, with the Fermi level at the valence-band top, the formation energies, in the order in which the donors would pin it, are −0.35 eV for interstitial H (+), −0.17 eV for S on N (+), 0.08 eV for S on H (+), 0.19 eV for N on C (+), 0.24 eV for H on S (+), 1.49 eV for C on Zn (2+), 1.83 eV for interstitial S (2+), 2.19 eV for S on C (2+), 2.71 eV for C on S (2+), 1.38 eV for C on S (+, spin 1/2), 2.84 eV for the S₆ vacancy (2+), 1.82 eV for S on C (+, spin 1/2), 1.85 eV for Zn on H (+), 1.87 eV for C on Zn (+, spin 1/2), 1.96 eV for C on H (+), 2.01 eV for N on S (+), 2.05 eV for interstitial N (+), 2.57 eV for the S₆ vacancy (+, spin 1/2), 2.59 eV for Zn on N (+), 2.77 eV for N on Zn (+) and 2.91 eV for H on C (+). Where a defect costs more at a greater charge, by these energies it never takes that charge with the Fermi level in the gap. For the N vacancy (+), the H vacancy (+), interstitial Zn (2+), interstitial C (2+), N on H (2+), a lower form of H on C (+), Zn on C (2+), Zn on S (2+), a lower form of C on H (+), C on H (3+), a lower form of C on S (2+) and a lower form of S on C (2+) there is only a rough estimate from PBEsol, by which each would pin the Fermi level later. Interstitial H (+) has 1 N at 1.02 Å, and one Zn atom has moved 0.9 Å away from it.", "n-type limit: 0.70 eV, counted from the conduction-band bottom into the gap. With the Fermi level there, S on H (−) costs nothing. This is in the same growth.", "In that growth, with the Fermi level at the conduction-band bottom, the formation energies, in the order in which the acceptors would pin it, are −0.70 eV for S on H (−), −0.49 eV for H on S (−), −0.34 eV for C on N (−), −0.32 eV for H on Zn (−), 0.06 eV for the N vacancy (−), 0.12 eV for the Zn vacancy (2−), 0.15 eV for H on C (−), 0.60 eV for S on Zn (2−), 0.38 eV for the Zn vacancy (−, spin 1/2), 0.46 eV for S on Zn (−, spin 1/2), 0.60 eV for interstitial H (−), 1.38 eV for H on N (2−), 1.00 eV for S on N (−), 2.93 eV for N on Zn (2−, spin 1/2), 1.53 eV for N on H (−, spin 1/2), 1.60 eV for H on N (−, spin 1/2), 1.66 eV for N on S (−), 1.72 eV for N on C (−), 1.98 eV for C on H (−), 2.02 eV for interstitial N (−), 4.23 eV for interstitial C (2−), 4.33 eV for Zn on C (2−), 2.56 eV for Zn on H (−), 2.83 eV for interstitial C (−, spin 1/2) and 3.99 eV for Zn on C (−, spin 1/2). Where a defect costs more at a greater charge, by these energies it never takes that charge with the Fermi level in the gap. For the H vacancy (−), the C vacancy (2−), the S vacancy (2−), the S₆ vacancy (−), a lower form of interstitial H (−), a lower form of interstitial C (2−), interstitial S (2−), N on Zn (−), N on C (3−), Zn on N (−), Zn on N (3−), a lower form of Zn on C (2−), Zn on C (4−), Zn on S (2−), a lower form of C on H (−), C on Zn (2−), C on S (2−) and C on S (4−) there is only a rough estimate from PBEsol, by which each would pin the Fermi level later. S on H (−) has 1 C at 1.70 Å, where H had 1 C at 1.09 Å, and lies 1.1 Å off the site, and 2 S atoms have moved 0.8 to 0.9 Å off their sites.", "HSE06 often falls short in a gap this wide. DD-RSH-CAM, a hybrid whose exact exchange follows the crystal's screening in r²SCAN, puts the band edges 4.8 eV apart, by our DFT code and without spin–orbit coupling. With its edges in place of HSE06's, the same defects would give an n-type limit of 1.37 eV. In our tests on four oxides and nitrides, published n-type limits lay within about 0.2 eV of DD-RSH-CAM's, and three p-type ones between the two hybrids'.", "The N vacancy (3+), the N vacancy (2+), the H vacancy (3+), the H vacancy (2+), the Zn vacancy (2+), the Zn vacancy (+), the C vacancy (2+), the C vacancy (+), the S vacancy (2+), the S vacancy (+), the C₅NH₅ vacancy (2+), the C₅NH₅ vacancy (+), the S₆ vacancy (4+), the S₆ vacancy (3+), interstitial N (3+), interstitial N (2+), interstitial H (3+), interstitial H (2+), interstitial Zn (4+), interstitial Zn (3+), interstitial C (4+), interstitial C (3+), interstitial S (4+), interstitial S (+), interstitial S (3+), N on H (4+), N on H (3+), N on Zn (3+), N on Zn (2+), N on C (3+), N on C (2+), N on S (3+), N on S (2+), H on N (2+), H on N (+), H on Zn (3+), H on Zn (2+), H on C (3+), H on C (2+), H on S (3+), H on S (2+), Zn on N (3+), Zn on N (2+), Zn on H (3+), Zn on H (2+), Zn on C (4+), Zn on C (3+), Zn on S (4+), Zn on S (3+), C on N (+), C on Zn (4+), C on Zn (3+), C on S (4+), C on S (3+), S on N (3+), S on N (2+), S on H (3+), S on H (2+), S on Zn (2+), S on Zn (+), S on C (4+) and S on C (3+) are left out, since each doesn't hold that charge here, and takes electrons from the valence band or from distant atoms. The N vacancy (3−), the N vacancy (2−), the H vacancy (3−), the Zn vacancy (4−), the C vacancy (4−), the C vacancy (3−), the S vacancy (4−), the C₅NH₅ vacancy (2−), the C₅NH₅ vacancy (−), the S₆ vacancy (2−), interstitial N (3−), interstitial N (2−), interstitial H (3−), interstitial Zn (2−), interstitial C (4−), interstitial S (4−), N on H (2−), N on Zn (3−), N on S (3−), H on N (4−), H on Zn (3−), H on C (3−), H on C (2−), H on S (3−), Zn on H (3−), Zn on H (2−), Zn on S (4−), C on N (3−), C on H (3−), C on H (2−), C on Zn (4−), S on N (3−), S on N (2−), S on H (3−), S on Zn (4−), S on C (2−) and S on C (−) are left out, since each doesn't hold that charge here, and gives electrons to the conduction band or to distant atoms. Whether a defect holds a charge was tested only in PBEsol or r²SCAN, so a state that is left out might be held with the Fermi level between r²SCAN's band edge and HSE06's. A hole or an electron in a wide orbital that is made of a band's own states is taken to move with that band's edge from r²SCAN to HSE06. The formation energies above include that change, which is 0.87 eV for interstitial S (2+), 0.87 eV for H on C (+), 0.87 eV for C on S (2+) and 0.79 eV for interstitial C (2−).", "The remaining notes are on the crystal's structure and ground state.", "Its volume ends 5% smaller than in the measured structure from which it began. The calculation leaves out thermal and zero-point expansion."]}, "run_times": {"this_property": ["Our DFT code, r²SCAN single point, 2 runs (58 atoms): 8 s (15 k-points) and 11 s (63 k-points) on 16 vCPUs (AMD EPYC).", "Our DFT code, r²SCAN single point with band energies, 3 runs (58 atoms): from 9 s (30 k-points, bands at 4 k-points) to 18 s (15 k-points, bands at 53 k-points) on 16 vCPUs (AMD EPYC), summing to 41 s.", "Our DFT code, HSE06 single point with band energies (58 atoms, 15 k-points, bands at 2 k-points): 6.5 min on 32 vCPUs (Intel Xeon).", "Our DFT code, r²SCAN DFPT Γ-point phonons, permittivity and Born charges with their ground state (58 atoms, 24 k-points, further k-points of its own for the field's response): 3.2 min on 16 vCPUs (AMD EPYC).", "pydefect, finite-size charge corrections, 554 runs: 2 to 4 s each on 4 vCPUs, summing to 24 min.", "Our DFT code, r²SCAN DFPT permittivity and Born charges with their ground state (58 atoms, 24 k-points, further k-points of its own for the field's response): 81 s on 16 vCPUs (Intel Xeon).", "Our DFT code, RPA@r²SCAN dielectric matrix at one q-point with its ground state (58 atoms, 1 k-point, 3,262 empty bands, 100 eV screening cutoff): 3.2 min on 16 vCPUs (Intel Xeon).", "Our DFT code, DD-RSH-CAM single point (58 atoms, 15 k-points): 4.4 min on 32 vCPUs (Intel Xeon).", "Our DFT code, DD-RSH-CAM's screened stand-in single point with band energies (58 atoms, 15 k-points, bands at 2 k-points): 4.8 min on 32 vCPUs (Intel Xeon).", "Its runs, timed or not, include those on the perfect crystal, and any on an element, but not those behind its hull of competing phases."]}}